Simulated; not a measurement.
{"formula": "RbSr2NpO6", "space_group": "P2_1/c", "property": "spin–orbit splittings at the band edges", "method": {"name": "r²SCAN with spin–orbit coupling", "program": "dft", "known_error": "In our tests on 11 semiconductors with no atom heavier than tellurium, r²SCAN's split-off energies were typically 5% under the measured ones (in Carrier and Wei, arXiv:cond-mat/0403409), while its gaps are usually too narrow, and its spin splittings have had only one test against measurement (Sakano et al., arXiv:1205.3005)."}, "notes": ["The bands, and so the gap, were made self-consistent with spin–orbit coupling, with no atom moved.", "The crystal has an inversion, which with time reversal keeps every level twofold, so no band's spins are split.", "Coordinates of k are in the reciprocal axes of the conventional cell.", "The remaining notes are on the crystal's structure and ground state.", "Where empty 5f levels set the gap, that in r²SCAN can be far narrower than a hybrid functional's, and we haven't tested it against measurement.", "With spin–orbit coupling a gap in r²SCAN is usually too narrow, so it needn't be nearer the real one than the gap without."], "caution": "Some of these results are doubtful; see the notes after them.", "values": {"r²SCAN_gap_without_the_coupling_eV": 1.45, "r²SCAN_gap_with_the_coupling_eV": 1.1, "valence_top_at": "Γ", "conduction_bottom_at": "zone-boundary point k = (0, 0.5, 0.5)", "valence_spin_splitting_meV": 0, "valence_spin_splitting_coefficient_α_eV_Å": 0, "conduction_spin_splitting_meV": 0, "conduction_spin_splitting_coefficient_α_eV_Å": 0}, "structure": {"cell": {"a": 6.039, "b": 6.48, "c": 10.757, "beta": 123.39}, "sites": [["Rb", "2a", 0, 0, 0], ["Sr", "4e", 0.2148, 0.0186, 0.7204], ["Np", "2d", 0.5, 0, 0.5], ["O", "4e", 0.2018, 0.1481, 0.4886], ["O", "4e", 0.2208, 0.7118, 0.8621], ["O", "4e", 0.4552, 0.1508, 0.3222]], "relaxed_in": "r²SCAN", "starting_structure": "a calculated one from the Alexandria database"}, "ground_state": {"method": "r²SCAN", "program": "dft", "energy_above_hull_meV_per_atom": 27, "magnetic_order": "none"}, "notes_on_the_results": {"notes": ["Without the coupling, the valence edge at Γ has three levels within 66 meV. With it, the second pair of levels there lies 34 meV lower than the first, and the third 323 meV lower. The closest fit to one threefold level has a split-off energy of 302 meV. That doesn't count as a value, since without the coupling another level lies only 284 meV beyond them, and may be among those pairs.", "Without the coupling, the conduction edge isn't a threefold level that lies clear of the other bands, so it gets no split-off energy."]}, "run_times": {"this_property": ["r²SCAN+SOC single point with band energies (20 atoms, 24 k-points, with a search for the band edges over many further k-points): 12 min on 16 vCPUs (Intel Xeon)."]}}